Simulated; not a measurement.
{"formula": "Y3PdPt2", "space_group": "Cmmm", "property": "plasma frequency and Fermi velocity", "method": {"name": "r²SCAN", "program": "The DFT code and BoltzTraP2 26.3.1", "known_error": "In our tests on 28 metals, its plasma frequencies missed the measured ones by 13% in the median and were mostly too high, most of all in the magnets Fe and FeSn, at 1.7 and 2.6 times the measured."}, "notes": ["BoltzTraP2 interpolated the bands from 288 irreducible k-points. The sums over the Fermi surface are at 300 K, without spin–orbit coupling. The plasma frequency is Drude's, unscreened. All electrons are taken to have one mean free path λ, which isn't calculated. Correlations that make electrons heavier are left out."], "structure": {"cell": {"a": 4.927, "b": 14.799, "c": 3.487}, "sites": [["Y", "2a", 0, 0, 0], ["Y", "4i", 0, 0.3312, 0], ["Pd", "2c", 0.5, 0, 0.5], ["Pt", "4j", 0, 0.164, 0.5]], "relaxed_in": "r²SCAN", "starting_structure": "a calculated one from the Alexandria database"}, "values": {"plasma_frequency_eV": 6.25, "rms_fermi_velocity_1e5_m_per_s": 7.79, "resistivity_times_mean_free_path_1e-16_ohm_m2": 10.1, "lowest_plasma_frequency_eV": 5.91, "highest_plasma_frequency_eV": 6.51, "resistivity_times_mean_free_path_along_best_axis_1e-16_ohm_m2": 9.26, "resistivity_times_mean_free_path_along_worst_axis_1e-16_ohm_m2": 11.7}, "ground_state": {"method": "r²SCAN", "program": "dft", "energy_above_hull_meV_per_atom": 59, "magnetic_order": "none"}, "notes_on_the_results": {"notes": ["The plasma frequency is 6.51 eV along a, 6.32 along c and 5.91 along b, with a root mean square of 6.25. On their own k-mesh, these sums have 0.52 states per eV and atom at the Fermi level.", "The resistivity times λ is 9.26 × 10⁻¹⁶ Ω m² along a, 9.56 along c and 11.7 along b, with a harmonic mean of 10.1."]}, "run_times": {"this_property": ["r²SCAN single point with band energies (6 atoms, 336 k-points, bands at 112 k-points): 12 s on 4 vCPUs (AMD EPYC).", "r²SCAN single point with band energies, 2 runs (6 atoms, 336 k-points): 6 s (bands at 288 k-points) and 7 s (bands at 320 k-points) on 16 vCPUs (AMD EPYC).", "BoltzTraP2, band interpolation and Boltzmann transport, 2 runs (6 atoms, 6 bands): 11 s (288 irreducible k-points) and 14 s (112 irreducible k-points) on 4 vCPUs (AMD EPYC).", "Together these used 5.9 vCPU-minutes."]}}